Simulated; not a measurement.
{"formula": "CeMnI6", "space_group": "P-31m", "property": "band gap", "method": {"name": "HSE06, without phonons or spin–orbit coupling, but for the values that name the coupling", "program": "dft", "known_error": "We have no test on such magnets, and in our tests on 44 magnetic insulators of 3d metals HSE06 missed the measured gap by 0.7 eV on average."}, "notes": ["The least direct gap is taken within one spin.", "That is with the moments along c, and is only an estimate, since a magnet's band edges may be other states in the two methods.", "The remaining notes are on the crystal's structure and ground state.", "r²SCAN leaves the 4f electron of trivalent Ce at the Fermi level, which can make an insulator a metal. A partly filled 4f shell has several states in r²SCAN, and a calculation can end in one that is up to 0.1 eV per atom above the lowest.", "r²SCAN+U+rVV10 can choose the wrong magnetic order, or give one to a crystal that really has none."], "caution": "The crystal's structure or ground state is in some doubt; see the notes after the results.", "structure": {"cell": {"a": 7.246, "c": 7.181}, "sites": [["Ce", "1a", 0, 0, 0], ["Mn", "1b", 0, 0, 0.5], ["I", "6k", 0.3262, 0, 0.2616]], "relaxed_in": "r²SCAN+U+rVV10 (U = 1.7 eV on Mn)", "starting_structure": "a calculated one from the Alexandria database"}, "values": {"band_gap_eV": 1.5, "gap_type": "between opposite spins", "valence_top_at": "K", "conduction_bottom_at": "M", "least_direct_gap_eV": 1.57, "least_direct_gap_at": "K", "band_gap_with_spin_orbit_eV": 1.36, "sizes_of_the_largest_moments_within_atomic_spheres_μB": {"Mn": 4.6}}, "ground_state": {"method": "r²SCAN+U+rVV10", "program": "dft", "energy_above_hull_meV_per_atom": 61, "band_gap_eV": 0.71, "band_gap_with_spin_orbit_eV": 0.57, "magnetic_order": "ferromagnetic", "kind_of_order_is_decided_in_this_method": false}, "notes_on_the_results": {"notes": ["The valence top is in the minority spin, and the conduction bottom in the other.", "At their nearest, the two edges' k-points lie 0.29 Å⁻¹ apart.", "The gap with spin–orbit coupling is HSE06's, less the 0.14 eV that the coupling takes from the gap in r²SCAN+U+rVV10 on this structure.", "The remaining notes are on the crystal's structure and ground state.", "The crystal's relaxation began in space group C2/m with 8 atoms in the primitive cell, and ended within 0.03 Å of the higher symmetry of space group P-31m.", "Another structure of this formula, one built by analogy with a form of BaUI₆, in space group C2/c, lies 17 meV per atom below the crystal.", "The magnetic order is undecided, since the lowest states are too close to rank with confidence. The spins lie 7.2 Å or more apart and hardly couple, so they would be paramagnetic at all but the lowest temperatures.", "Its Ce comes out tetravalent, with no moment, which is doubtful in a compound without N, O, F or Cl: in our tests Ce was trivalent in all 30 such compounds that had a gap and a measured structure, though most of their formulas ask for that. So the real crystal, if it exists, may have moments on Ce, and then a narrower gap or none, whatever the method's usual error."]}, "run_times": {"this_property": ["HSE06 single point with band energies (8 atoms, 3×3×3 k-mesh, bands at 6 k-points, spin-polarised): 3.4 min on 16 vCPUs (AMD EPYC)."]}}